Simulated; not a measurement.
{"formula": "TlPb2Br5", "space_group": "I4/mcm", "property": "relaxed structure and formation energy", "method": {"name": "r²SCAN+rVV10", "program": "dft"}, "notes": ["A learned potential took the relaxation's first steps, and DFT finished it. No distortion of lower symmetry was looked for, except any that an order of spins or orbitals brings, so the crystal may be unstable against one.", "The values with spin–orbit coupling rest on a further run, with no atom moved. All the others leave it out. In our tests on four compounds of Pb, formation energies lay 0.12 eV per atom below measured enthalpies on average without the coupling, and 0.03 below with it.", "The hull is built from a list of measured and predicted phases of these elements, in the same method. Most of those were relaxed by a learned potential and then loosely by DFT, which in a few left the potential's cell as it was.", "Without spin–orbit coupling, which lowers free atoms of Tl, Pb, Bi and Po, the cohesive energy is too high.", "A label such as Br1 counts that element's sites, in the structure's order.", "The formation energy is relative to hcp Tl, fcc Pb and solid Br₂.", "Without spin–orbit coupling, the gap in r²SCAN+rVV10 of a halide of Tl or Pb is typically about 10% too narrow.", "With spin–orbit coupling a gap in r²SCAN+rVV10 is usually too narrow, so it needn't be nearer the real one than the gap without."], "values": {"formation_energy_eV_per_atom": -1.047, "energy_above_hull_meV_per_atom": 0, "cohesive_energy_eV_per_atom": 3.04, "band_gap_eV": 3.28, "gap_is_direct": false, "least_direct_gap_eV": 3.36, "density_g_per_cm3": 6.89, "volume_Å3_per_atom": 30.68, "magnetic_order": "none", "formation_energy_with_spin_orbit_eV_per_atom": -0.954, "band_gap_with_spin_orbit_eV": 2.67, "least_direct_gap_with_spin_orbit_eV": 2.8, "dimensions_of_bonding": 3, "is_polar": false, "nearest_neighbours_Å": {"Pb–Br": 2.93, "Tl–Br": 3.51}, "neighbours": {"Tl": "10 Br (2 at 3.51 and 8 at 3.52 Å)", "Pb": "8 Br (2 at 2.93, 2 at 3.13 and 4 at 3.31 Å)", "Br1": "4 Pb at 3.13 Å and 2 Tl at 3.51 Å", "Br2": "3 Pb (1 at 2.93 and 2 at 3.31 Å) and 2 Tl at 3.52 Å"}, "shortest_distances_of_other_pairs_Å": {"Pb–Pb": 3.84}, "lowest_mixture_of_other_formulas": [{"formula": "PbBr2", "space_group": "Pnma", "share_of_atoms": 0.625, "formation_energy_eV_per_atom": -1.055, "structure_is_from": "the Materials Project"}, {"formula": "Tl3PbBr5", "space_group": "P2_12_12_1", "share_of_atoms": 0.375, "formation_energy_eV_per_atom": -1.0, "structure_is_from": "the Materials Project"}], "energy_above_that_mixture_meV_per_atom": -13}, "structure": {"cell": {"a": 8.361, "c": 14.043}, "sites": [["Tl", "4a", 0, 0, 0.25], ["Pb", "8h", 0.1623, 0.6623, 0], ["Br", "4c", 0, 0, 0], ["Br", "16l", 0.155, 0.655, 0.3593]], "relaxed_in": "r²SCAN+rVV10", "before_relaxation": {"source": "a calculated one from the Open Quantum Materials Database", "space_group": "I4/mcm", "cell": {"a": 8.453, "c": 14.297}, "sites": [["Tl", "4a", 0, 0, 0.25], ["Pb", "8h", 0.1633, 0.6633, 0], ["Br", "4c", 0, 0, 0], ["Br", "16l", 0.1543, 0.6543, 0.3614]]}}, "notes_on_the_results": {"notes": ["Through its 10 Br, Tl shares faces with 8 Pb, edges with 4 Tl, and corners with 2 Tl and 8 Pb. Through its 8 Br, Pb shares faces with 4 Tl and 5 Pb, and corners with 4 Tl and 2 Pb.", "Another structure of this formula, one from the Materials Project in space group P2_1/c, lies 4 meV per atom below the crystal, which counts as a tie, and has nearly the same volume.", "The relaxed crystal is itself among the listed phases, one built by analogy with a form of TlSn₂Br₅.", "No moments survive from a start with parallel spins.", "The band gap is indirect, from the zone-boundary point k = (0.5, 0.5, 0) to the zone-boundary point k = (0, 0, 1). The least direct gap lies at a point near k = (0.63, 0.36, 0). Here k is in the reciprocal axes of the conventional cell."], "on_the_method": {"known_error": "On compounds with a large volume per atom in our tests, it missed measured formation enthalpies by 0.06 eV per atom and volumes by 1.7% on average. Its competing phases and elements may have used any of our builds. Put on one zero, their energies agreed within 0.13 meV per atom in nine of ten, but about one magnetic run in fifty ended in another state."}}, "run_times": {"relaxation_and_ground_state": ["The learned potential PET-MAD, first guess at the structure, which DFT may not use (16 atoms): 14 s on 4 vCPUs (AMD EPYC).", "r²SCAN+rVV10 single point, 2 runs (16 atoms, 16 k-points): 12 s and 22 s (spin-polarised) on 4 vCPUs (Intel Xeon).", "r²SCAN+rVV10 relaxation (16 atoms, 16 k-points, 7 steps): 32 s on 4 vCPUs (Intel Xeon).", "r²SCAN+rVV10 relaxation (16 atoms, 75 k-points, 2 steps): 9 s on 16 vCPUs (Intel Xeon).", "r²SCAN+rVV10 single point with band energies, 3 runs (16 atoms, 3×3×3 k-mesh): from 9 s (bands at 30 k-points) to 13 s (bands at 28 k-points) on 16 vCPUs (Intel Xeon), summing to 33 s.", "r²SCAN+rVV10 single point with band energies, 3 runs (16 atoms, 3×3×3 k-mesh, bands at 15 k-points): 21 to 25 s each on 4 vCPUs (Intel Xeon), summing to 71 s.", "r²SCAN+rVV10+SOC single point with band energies, 2 runs (16 atoms, 16 k-points): 12 s (bands at 11 k-points) and 32 s (with a search for the band edges over many further k-points) on 16 vCPUs (Intel Xeon).", "Together these used 33 vCPU-minutes."]}}